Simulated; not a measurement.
{"formula": "C16H17BrN2O4", "space_group": "P-1", "property": "effective masses", "method": {"name": "r²SCAN+rVV10 without spin–orbit coupling or phonons, as the bare bands' conductivity masses, averaged over each edge's carriers at 300 K", "program": "The DFT code and BoltzTraP2 26.3.1"}, "notes": ["A carrier's mass is the harmonic mean over directions.", "The distance to the next band is the least at one k-point, among the states within 0.1 eV of the edge.", "A density-of-states mass gives the effective density of states at 300 K, and can lie under the conductivity mass where a band isn't parabolic.", "Values are capped at 50 mₑ. A heavier mass is only rough, and the interpolation's noise can make it far too light.", "Coordinates of k are in the reciprocal axes of the conventional cell.", "The remaining notes are on the crystal's structure and ground state.", "In a crystal of molecules, the gap in r²SCAN+rVV10 was typically 35 to 45% narrower than by G₀W₀ in our tests."], "values": {"electron_mass_mₑ": 11, "electron_masses_by_direction_mₑ": {"at 7° from [1−1−1]": 5.0, "at 11° from [1−11]": 14, "at 15° from [110]": "over 50"}, "electron_density_of_states_mass_mₑ": 8.1, "effective_density_of_conduction_states_at_300_K_per_cm3": 5.7e+20, "conduction_bottom_at": "zone-boundary point k = (0.5, 0.5, 0)", "distance_to_the_next_conduction_band_eV": 0.0, "hole_mass_mₑ": 7.6, "hole_masses_by_direction_mₑ": {"at 14° from b": 5.2, "at 13° from [10−1]": 6.5, "at 27° from a": 22}, "hole_density_of_states_mass_mₑ": 7.6, "effective_density_of_valence_states_at_300_K_per_cm3": 5.3e+20, "valence_top_at": "near k = (0.23, 0.05, 0.35)", "distance_to_the_next_valence_band_eV": 0.06}, "structure": {"cell": {"a": 8.914, "b": 9.137, "c": 10.671, "alpha": 82.07, "beta": 72.46, "gamma": 66.58}, "sites": [["C", "2i", 0.0114, 0.3355, 0.3657], ["C", "2i", 0.0116, 0.28, 0.4988], ["C", "2i", 0.0152, 0.1779, 0.7583], ["C", "2i", 0.0941, 0.6368, 0.7129], ["C", "2i", 0.105, 0.7876, 0.4249], ["C", "2i", 0.1027, 0.8397, 0.2969], ["C", "2i", 0.1121, 0.4262, 0.1727], ["C", "2i", 0.1298, 0.2923, 0.5532], ["C", "2i", 0.1314, 0.2422, 0.6817], ["C", "2i", 0.1368, 0.1297, 0.936], ["C", "2i", 0.2296, 0.4824, 0.071], ["C", "2i", 0.2663, 0.7912, 0.7251], ["C", "2i", 0.3129, 0.9475, 0.2734], ["C", "2i", 0.4008, 0.5233, 0.6567], ["C", "2i", 0.4564, 0.7558, 0.6691], ["C", "2i", 0.4648, 0.4261, 0.3268], ["H", "2i", 0.1133, 0.0802, 0.0352], ["H", "2i", 0.1295, 0.2517, 0.937], ["H", "2i", 0.1972, 0.7981, 0.4661], ["H", "2i", 0.1751, 0.5341, -0.0109], ["H", "2i", 0.1867, 0.9008, 0.6853], ["H", "2i", 0.2205, 0.3434, 0.4967], ["H", "2i", 0.2235, 0.2567, 0.7204], ["H", "2i", 0.2256, 0.7969, 0.8329], ["H", "2i", 0.2387, 1.0201, 0.3608], ["H", "2i", 0.263, 0.0559, 0.8774], ["H", "2i", 0.2694, 0.5627, 0.1072], ["H", "2i", 0.3721, 0.0157, 0.1975], ["H", "2i", 0.3448, 0.481, 0.3998], ["H", "2i", 0.4096, 0.8381, 0.2984], ["H", "2i", 0.4468, 0.4715, 0.2296], ["H", "2i", 0.4817, 0.7989, 0.5672], ["H", "2i", 0.5029, 0.8109, 0.7254], ["O", "2i", 0.008, 0.1259, 0.8839], ["O", "2i", 0.1446, 0.376, 0.291], ["O", "2i", 0.204, 0.9124, 0.2176], ["O", "2i", 0.4171, 0.3918, 0.6283], ["N", "2i", 0.0278, 0.5807, 0.8345], ["N", "2i", 0.2501, 0.6532, 0.683], ["Br", "2i", 0.447, 0.3029, -0.0052]], "relaxed_in": "r²SCAN+rVV10", "starting_structure": "a measured one from the Crystallography Open Database"}, "ground_state": {"method": "r²SCAN+rVV10", "program": "dft", "energy_above_hull_meV_per_atom": 257, "magnetic_order": "none"}, "notes_on_the_results": {"notes": ["Electrons, whose edge lies at the zone-boundary point k = (0.5, 0.5, 0): 4.97 mₑ at 7° from [1−1−1], 14.3 at 11° from [1−11] and 89 at 15° from [110], with a harmonic mean of 10.6. Their density-of-states mass, with all bands and valleys, is 8.07 mₑ. At the edge's own wavevector, the next band lies 0.13 eV higher. Among the states within 0.1 eV of the edge, that vertical distance falls to zero.", "The remaining notes are on the crystal's structure and ground state.", "Its volume ends 7% smaller than in the measured structure from which it began. The calculation leaves out thermal and zero-point expansion."], "on_the_method": {"known_error": "We have no test on crystals of molecules or on bands as narrow as its electrons' and holes', whose masses depend strongly on the functional, and whose real carriers often hop as small polarons."}}, "run_times": {"this_property": ["r²SCAN+rVV10 single point with band energies, 5 runs (80 atoms, 18 k-points): from 10 s (bands at 1 k-point) to 3.8 min (bands at 320 k-points) on 16 vCPUs, summing to 9.8 min.", "BoltzTraP2, band interpolation and Boltzmann transport (80 atoms, 4 bands, 283 irreducible k-points): 3 s on 4 vCPUs (AMD EPYC).", "Together these used 2.6 vCPU-hours."]}}